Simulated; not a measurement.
{"material": "amorphous Si oxynitride with 50% N", "nominal_atomic_percent": {"N": 30.77, "O": 30.77, "Si": 38.46}, "how_its_cells_were_made": "The learned potential PET-MAD-S 1.6 cooled 6 melts of about 104 atoms (starting temperature 3800 to 4400 K) at 83 to 98 K/ps, with its pressure corrected to DFT's, to 45% of their starting temperature, and then to 300 K in a few ps. VASP, in r²SCAN+rVV10 without spin, then relaxed each glass's atoms and volume at 0 K. Springs kept the hot anions from pairing. So fast a quench leaves more disorder than a real glass has, and the composition may really crystallise or unmix.", "cell": "Number 5 of 6. One cell's values scatter about the glass's.", "atoms_in_the_cell": {"N": 32, "O": 32, "Si": 40}, "structure": {"method": "A learned potential's quench, last relaxed in r²SCAN+rVV10 by our DFT code.", "cubic_cell_side_angstrom": 10.812, "positions_angstrom": {"N": [[5.88, 1.09, 6.96], [8.1, 4.56, 6.14], [5.67, 2.98, 0.44], [8.89, 9.23, 2.85], [8.06, 7.46, 6.48], [2.84, 3.67, 0.87], [6.45, 3.0, 4.67], [4.88, 5.7, 0.31], [0.63, 2.44, 2.19], [4.37, 2.8, 2.9], [3.13, 0.19, 3.69], [2.0, 6.64, 5.04], [2.44, 6.38, 0.15], [7.45, 7.87, 9.26], [9.9, 2.86, 8.53], [6.49, 4.76, 2.32], [10.6, 4.32, 0.91], [7.97, 4.68, 10.57], [9.06, 1.97, 5.73], [0.28, 10.76, 3.55], [8.85, 3.79, 3.37], [10.25, 9.39, 5.83], [3.89, 2.25, 5.57], [5.33, 3.9, 6.98], [6.8, 0.53, 1.53], [8.89, 6.33, 1.69], [10.81, 0.62, 7.83], [0.46, 4.98, 3.57], [10.68, 7.8, 3.65], [7.27, 3.12, 8.44], [6.26, 6.02, 7.77], [3.96, 0.73, 0.94]], "O": [[9.43, 0.72, 1.63], [1.14, 8.15, 9.76], [8.24, 0.65, 8.06], [2.17, 4.35, 6.24], [3.93, 10.09, 7.52], [2.61, 8.99, 1.03], [3.93, 8.06, 4.15], [6.15, 9.0, 7.24], [5.13, 9.58, 2.58], [3.77, 7.92, 9.11], [3.8, 6.37, 6.63], [1.71, 10.75, 5.89], [1.89, 2.32, 7.63], [5.62, 9.36, 0.11], [1.26, 6.26, 7.83], [10.2, 6.12, 9.8], [8.28, 9.49, 0.38], [10.12, 8.01, 8.06], [0.12, 7.87, 1.14], [6.27, 0.88, 9.7], [3.1, 6.03, 2.61], [8.3, 2.12, 10.69], [4.67, 5.28, 4.35], [1.77, 2.14, 4.63], [1.14, 0.22, 0.93], [5.17, 10.16, 5.12], [3.76, 5.26, 8.81], [1.17, 2.31, 10.14], [7.93, 6.3, 4.08], [1.64, 9.07, 7.61], [10.13, 6.5, 5.73], [2.67, 10.39, 9.67]], "Si": [[1.6, 0.44, 4.42], [6.92, 4.44, 7.38], [3.49, 6.47, 4.12], [5.47, 2.5, 6.04], [1.13, 3.23, 0.69], [8.24, 3.17, 4.94], [5.51, 4.02, 3.58], [6.8, 1.69, 0.24], [6.28, 4.63, 0.58], [10.18, 9.39, 4.07], [6.85, 1.44, 8.28], [10.48, 3.86, 2.68], [7.06, 8.95, 10.33], [8.3, 10.42, 1.73], [9.64, 7.98, 6.55], [4.26, 9.63, 3.92], [2.21, 5.94, 6.55], [0.31, 7.07, 8.89], [0.61, 2.05, 8.64], [5.31, 10.27, 6.73], [0.63, 10.15, 6.92], [8.55, 3.29, 9.56], [2.39, 2.78, 6.17], [4.15, 2.51, 1.17], [3.81, 6.46, 9.9], [9.39, 1.56, 7.3], [5.33, 10.49, 1.29], [8.43, 6.08, 5.59], [1.59, 7.83, 0.48], [0.48, 6.38, 4.33], [4.72, 5.37, 7.51], [9.73, 7.74, 2.24], [6.91, 7.63, 7.74], [2.99, 9.28, 8.53], [2.59, 10.54, 0.46], [3.52, 1.85, 3.99], [0.16, 0.84, 2.06], [8.05, 5.27, 2.82], [3.32, 5.34, 1.17], [9.45, 5.45, 0.29]]}}, "density": {"method": "The volume that VASP's r²SCAN+rVV10 gave after the learned potential's quench.", "known_error": "It was 4% from the measured density (root mean square) in 45 oxide glasses and dense films.", "g_per_cm3": 2.74}, "thermal_conductivity": {"method": "Calculated by the harmonic theory of Allen and Feldman, in r²SCAN+rVV10 without spin, by our plane-wave PAW DFT code. That relaxed the cell's atoms again at its volume, to 0.003 eV/Å, and found its force constants by perturbation theory, at 500 eV and Γ. They were interpolated to 4×4×4 wavevectors, with the long-ranged forces of the Born charges. A mode's diffusivity sums its couplings to the others by the heat flux, and we gave that sum's delta function a Gaussian's standard deviation of 1.6 meV, which is four spacings of the lower half of the modes. The modes have Bose–Einstein statistics, and the structure is frozen at every temperature. Anharmonicity, the long free paths of sound waves, any electrons' heat and a film's interfaces are left out.", "known_error": "It usually reads low, and it failed its check on films. For about 55 bulk oxide glasses at room temperature, it gave a median 0.8 of the measured value, and 0.65 to 1.1 for eight in ten. About a quarter of those were measured as diffusivities, which we multiplied by our own heat capacities. For 19 oxide and nitride films the median was 0.8 too, but that range was 0.5 to 1.6, and it predicted the changes between one laboratory's films no better than assuming none. In–Zn and In–Ga–Zn oxides read 0.45 to 0.75, and no oxide of Hf or Zr could be checked. Other temperatures are nearly unchecked, and the cold values can be much lower still, as Si₃N₄'s was at 100 K.", "at_300_k_w_per_m_k": 1.21, "along_x_y_and_z_at_300_k_w_per_m_k": [1.17, 1.12, 1.33], "by_temperature_w_per_m_k": {"100 K": 0.478, "150 K": 0.745, "200 K": 0.945, "250 K": 1.1, "300 K": 1.21, "400 K": 1.36, "500 K": 1.46, "600 K": 1.52}}, "dielectric_response": {"method": "Perturbation theory in r²SCAN+rVV10 by our DFT code, on a shifted 2×2×2 mesh, with the ions' part from the harmonic modes at Γ. One soft mode can dominate that part in a cell.", "known_error": "These weren't themselves checked against measurements. In 356 oxide cells both constants were a median 2% above those of a method in VASP, whose static constant erred by about 25% against measured oxides. That one was 1.6 to 1.8 times too high for five of nine films with much La or Zr, and only 0.4 to 0.6 of the four highest measured constants, those of Nb₂O₅, SrTa₂O₆, LaLuO₃ and a bismuth borate.", "electronic_dielectric_constant": 3.15, "static_dielectric_constant": 6.22, "mean_born_charges_e": {"N": -2.21, "O": -1.87, "Si": 3.26}}, "run_times": ["r²SCAN+rVV10 relaxation, perturbation theory with a field and Allen–Feldman sums in our DFT code (104 atoms): 345 s on 16 vCPUs (AMD EPYC)."]}